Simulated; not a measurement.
{"formula": "Sr4MgAu", "space_group": "P2_1/m", "property": "Mössbauer parameters", "of": {"nucleus": "197Au"}, "method": {"name": "r²SCAN", "program": "dft", "known_error": "Those of linear gold(I) were 11 to 38% too small, and those of square-planar gold(III) up to 1.9 mm/s off, most of all where the measured one is near zero. These runs use the DFT code's usual PAW data, as the ground state did."}, "notes": ["The hyperfine field rests on the calculated magnetic order, leaves out its orbital and dipolar parts, which can be as large, and isn't given as a value. It has hardly been tested at this nucleus, and may be several times off.", "Spin–orbit coupling is left out, which can move the gradients at and beside Au. In our tests it moved some heavy elements' by next to nothing, and Bi's in Bi₂Se₃ by over half.", "The gradients are those of the magnetic state, whose order, uneven filling of the orbitals or slight distortion can give a site a gradient or an asymmetry that the structure's symmetry forbids.", "Where the asymmetry is near 1, the signs and Vzz's axis say little.", "The line was fitted to shifts from −1.47 to +2.45 mm/s, so one outside that range may be further off."], "caution": "The crystal's structure or ground state is in some doubt; see the notes after the results.", "values": {"sites": {"Au": {"isomer_shift_mm_per_s": null, "quadrupole_splitting_mm_per_s": 0.78, "Vzz_1e21_V_per_m2": 6.54, "asymmetry": 0.91, "Vzz_axis": "at 44° to its shortest bond (to Sr)", "contact_hyperfine_field_T": null}}}, "structure": {"cell": {"a": 6.389, "b": 8.218, "c": 9.465, "beta": 101.62}, "sites": [["Sr", "2e", 0.1192, 0.25, 0.0556], ["Sr", "2e", 0.7838, 0.25, 0.6376], ["Sr", "4f", 0.3403, 0.5145, 0.7611], ["Mg", "2e", 0.2212, 0.25, 0.4299], ["Au", "2e", 0.6111, 0.25, 0.9603]], "relaxed_in": "r²SCAN", "starting_structure": "a calculated one from the Alexandria database"}, "ground_state": {"method": "r²SCAN", "program": "dft", "energy_above_hull_meV_per_atom": null, "magnetic_order": "ferromagnetic", "kind_of_order_is_decided_in_this_method": false}, "notes_on_the_results": {"notes": ["The parameters are for atoms at rest. Velocities are for the γ ray of 77.3 keV. The splitting has the sign of eQVzz, for the ground level's tabulated quadrupole moment Q of +547 mb (Stone, IAEA, INDC(NDS)-0833, 2021).", "At Au the isomer shift comes out as +7.24 mm/s.", "At Au the calculation gives a contact hyperfine field of +16.8 T, counted as positive along the crystal's net spin moment.", "The isomer shift is against a source in Pt, from the density at the nucleus by a straight line that is fitted to the measured shifts of 12 sites. It misses those by nearly a fifth of their range, so the shift isn't given as a value.", "The remaining notes are on the crystal's structure and ground state.", "The magnetic order is undecided, since no order with opposed spins was tried. DFT often gives a metal weak moments that the real one lacks, so this one's may not be real.", "We don't give the energy above the hull, which is in doubt."]}, "run_times": {"this_property": ["r²SCAN single point with electric field gradients (12 atoms, 400 k-points, spin-polarised): 4.0 min on 16 vCPUs (Intel Xeon).", "r²SCAN single point with electric field gradients on a coarser k-mesh as a check (12 atoms, 180 k-points, spin-polarised): 2.2 min on 16 vCPUs (Intel Xeon).", "Together these used 99 vCPU-minutes."]}}